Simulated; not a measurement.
{"formula": "MoNi3", "space_group": "Pmmn", "property": "Raman spectrum", "method": {"name": "harmonic modes at Γ, from force constants by perturbation theory in r²SCAN", "program": "The DFT code, with our own scripts for the modes and their symmetries", "known_error": "In our tests on 8 metals, half of 23 measured Raman lines were met within 2.1%, but three were 13 to 15% off."}, "notes": ["The lines' areas aren't calculated.", "The k-points can move a metal's low modes far: in our tests a denser mesh raised one by half in one metal, and made a large imaginary one real in another."], "caution": "Some of these results are doubtful; see the notes after them.", "values": {"lines_allowed_by_symmetry": 12, "strongest_line_cm-1": null, "strongest_line_percent_of_area": null, "strongest_line_efficiency_1e-9_per_cm_per_sr": null, "total_efficiency_1e-9_per_cm_per_sr": null, "lines": [{"frequency_cm-1": 142, "symmetry": "B3g", "kinetic_energy_and_motion": "Ni 61%, Mo 39%"}, {"frequency_cm-1": 143, "symmetry": "B2g", "kinetic_energy_and_motion": "Mo 69%, Ni 31%"}, {"frequency_cm-1": 153, "symmetry": "Ag", "kinetic_energy_and_motion": "Ni 60%, Mo 40%"}, {"frequency_cm-1": 155, "symmetry": "B3g", "kinetic_energy_and_motion": "Ni 67%, Mo 33%"}, {"frequency_cm-1": 188, "symmetry": "Ag", "kinetic_energy_and_motion": "Ni 54%, Mo 46%"}, {"frequency_cm-1": 191, "symmetry": "B2g", "kinetic_energy_and_motion": "Ni 90%"}, {"frequency_cm-1": 234, "symmetry": "B3g", "kinetic_energy_and_motion": "Ni 91%"}, {"frequency_cm-1": 250, "symmetry": "B1g", "kinetic_energy_and_motion": "Ni 100%"}, {"frequency_cm-1": 262, "symmetry": "B3g", "kinetic_energy_and_motion": "Ni 81%, Mo 19%"}, {"frequency_cm-1": 262, "symmetry": "Ag", "kinetic_energy_and_motion": "Ni 100%"}, {"frequency_cm-1": 272, "symmetry": "B2g", "kinetic_energy_and_motion": "Ni 79%, Mo 21%"}, {"frequency_cm-1": 276, "symmetry": "Ag", "kinetic_energy_and_motion": "Ni 86%"}], "optical_modes_by_where_symmetry_allows_them": {"Raman": "4Ag + B1g + 3B2g + 4B3g", "infrared": "3B1u + 3B2u + 2B3u", "neither Raman nor infrared": "Au"}}, "structure": {"origin_choice": 2, "cell": {"a": 4.198, "b": 4.972, "c": 4.422}, "sites": [["Mo", "2a", 0.25, 0.25, 0.1543], ["Ni", "2b", 0.25, 0.75, 0.1666], ["Ni", "4e", 0.25, -0.0014, 0.6596]], "relaxed_in": "r²SCAN", "starting_structure": "a measured one from the Crystallography Open Database"}, "ground_state": {"method": "r²SCAN", "program": "dft", "energy_above_hull_meV_per_atom": 0, "magnetic_order": "none"}, "notes_on_the_results": {"notes": ["In r²SCAN the crystal has no gap, so any laser would be in resonance.", "A separate calculation of its harmonic spectrum, by frozen waves, found no imaginary mode at its own wavevectors.", "The remaining notes are on the crystal's structure and ground state.", "Learned potentials relaxed some other structures of this formula and put them higher, and DFT didn't calculate them, so one may still be lower."]}, "run_times": {"this_property": ["r²SCAN DFPT Γ-point phonons with their ground state (8 atoms, 896 k-points): 10 min on 16 vCPUs (AMD EPYC)."]}}